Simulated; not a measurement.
{"formula": "C3F4", "space_group": "Pbcn", "property": "lattice thermal conductivity", "of": {"temperature_K": 600}, "method": {"name": "the phonons' Boltzmann equation with three-phonon, four-phonon and isotope scattering, and wave-like tunnelling between branches, on forces from r²SCAN+rVV10", "program": "The DFT code, phono3py 4.13 and FourPhonon 1.3, with our own scripts for the force constants", "known_error": "In our tests near 300 K, some in PBEsol, crystals that were too anharmonic for this method or had imaginary modes came out at 0.3 to 4 times the measured value."}, "notes": ["An element's sites are numbered in the order in which the structure lists them.", "Wavevectors q are in the reciprocal axes of the conventional cell.", "The remaining notes are on the crystal's structure and ground state.", "A real form can lie above another if it is made at high pressure or temperature. DFT can also misrank two forms, as r²SCAN puts rutile above anatase, and hcp Co above bcc.", "In a crystal of molecules, the gap in r²SCAN+rVV10 was typically 35 to 45% narrower than by G₀W₀ in our tests."], "caution": "Some of these results are doubtful; see the notes after them.", "structure": {"cell": {"a": 7.969, "b": 4.954, "c": 8.04}, "sites": [["C", "4c", 0, 0.0842, 0.25], ["C", "8d", 0.0579, 0.346, 0.1927], ["F", "8d", 0.0953, 0.086, 0.8455], ["F", "8d", 0.1574, 0.4776, 0.0929]], "relaxed_in": "r²SCAN+rVV10", "starting_structure": "a measured one from the Crystallography Open Database"}, "values": {"conductivity_W_per_m_K": null}, "ground_state": {"method": "r²SCAN+rVV10", "program": "dft", "energy_above_hull_meV_per_atom": 649, "magnetic_order": "none"}, "notes_on_the_results": {"notes": ["The conductivity isn't settled, since the calculation gives its phonons a mean width of 32.3% of their frequencies, counting none as over 100%, which is too wide for the method, whose limit is 8%. That width may be the method's error, since the crystal has stiff bonds, with phonons up to 1989 cm⁻¹, and where such bonds swing, as in a molecular ion, this method can overstate four-phonon scattering. Without four-phonon scattering, whose calculated rates are unsure once they are so high, the mean width would be 4.1%. The fitted force constants give no imaginary phonon.", "Much of the heat would pass by tunnelling between modes, which this method overestimates in a crystal of weakly bound layers, chains or molecules. The solution itself came to 0.81 W/(m K), as a mean over directions. That and the figures below may be far off, and count as no values. In our tests, crystals that were too anharmonic mostly came out at 0.4 to 0.9 times their measured conductivities, but CuI at 4 times. The force constants were fitted to the forces in 50 randomly displaced supercells, with Born charges found by perturbation theory with r²SCAN.", "By direction, the solution came to 0.77 W/(m K) along a, 0.89 along b and 0.75 along c. The lowest isn't settled, since much of it is tunnelling between modes, which this method overestimates across weakly bound layers or chains. The middle principal value, 0.77, may be too high, since 87% of it is tunnelling between modes, which this method overestimates across weakly bound chains or molecules.", "The heat capacity is 2.98 MJ/(m³ K). In displacements as large as classical thermal motion's, the cubic forces are 19% of the harmonic ones. The strongest bonds set that figure, which says little of a loosely held atom. Over all the modes, most of which carry little heat, the phonons' widths are on average 32.3% of their frequencies, and would be 4.1% without four-phonon scattering. Four-phonon collisions make 50% of the scattering of those that carry the heat.", "Half of the heat is carried by phonons below 38 cm⁻¹, and nine tenths below 716, in a spectrum that reaches 1989 and whose widest gap runs from 1377 to 1977. Half is carried by free paths of over 1.1 nm, in modes that hold 0.76% of the heat capacity. Half is carried by phonons that are faster than 1.9 km/s, and half by those that live longer than 0.61 ps. These medians follow whichever modes still carry the heat, so more scattering can raise them.", "By frequency, in steps of 100 cm⁻¹ from zero, the shares of the heat are 84, 2, 2, 0, 0, 2, 0, 0, 0 and 7%, with 2% above 1000. By branch, counted from the lowest at each wavevector, the first 6 carry 23, 20, 25, 3, 3 and 1%, and the other 78 together 24%.", "These are the 8 modes with the largest shares of the heat on this mesh of 225 wavevectors, each with its number of equivalent wavevectors, its frequency, speed and lifetime, and their joint share: branch 3 at q = (1/5, 0, 0), ×2, 26 cm⁻¹, 3.1 km/s, 2.1 ps, 4.4%; branch 3 at q = (0, 1/9, 1/5), ×4, 36 cm⁻¹, 3.2 km/s, 1.1 ps, 3.9%; branch 3 at q = (0, 0, 1/5), ×2, 25 cm⁻¹, 3.0 km/s, 1.6 ps, 3.0%; branch 3 at q = (1/5, 0, 1/5), ×4, 39 cm⁻¹, 3.0 km/s, 0.83 ps, 2.7%; branch 3 at q = (1/5, 1/9, 1/5), ×8, 45 cm⁻¹, 2.9 km/s, 0.52 ps, 2.7%; branch 3 at q = (0, 1/9, 0), ×2, 28 cm⁻¹, 3.6 km/s, 1.1 ps, 2.7%; branch 2 at q = (0, 1/9, 0), ×2, 17 cm⁻¹, 2.2 km/s, 2.6 ps, 2.5%; branch 3 at q = (1/5, 1/9, 0), ×4, 38 cm⁻¹, 3.1 km/s, 0.65 ps, 2.2%. The modes nearest Γ also stand for the longer waves that the mesh misses, so their shares, and those of the lowest frequencies, depend on the mesh. The four-phonon rates are sampled at random, so the lifetime and share of a mode that is scattered mostly that way can be far off.", "It would be 66% higher without four-phonon scattering, the same with one isotope of each element, and the same by relaxation times. Tunnelling between modes gives 87% of it, or 0.70 W/(m K), which is left out of the shares of the heat above. Our own correction for the longest sound waves, which phono3py's mesh samples poorly, gives 2% of the conductivity. In grains of 100 nm, whose walls scatter every phonon, it is 0.80 W/(m K), or 99% as much. That includes 0.70 W/(m K) of tunnelling, which was calculated again with the walls' scattering added to the modes' widths. Of the heat in those grains, tunnelling aside, half is carried below 39 cm⁻¹ and nine tenths below 895, and the lowest three branches carry 68%. Tunnelling isn't calculated again for the mean values without four-phonon scattering and with one isotope of each element, but is held at 0.70 W/(m K).", "By the fitted force constants, the lowest optical mode at Γ is 55 cm⁻¹, moving the atoms mostly along b, with 68% of its kinetic energy on F (34% on F1 and 34% on F2) and 32% on C (21% on C2 and 10% on C1); and the lowest mode of the waves that double the cell, at q = (0, 0, 1/2), is 38 cm⁻¹, moving the atoms mostly along b, with 68% of its kinetic energy on F (34% on F1 and 34% on F2) and 32% on C (21% on C2 and 11% on C1). Under 40 cm⁻¹ the fit can be off by tens of cm⁻¹, and can hide a weak instability. A mode can be low because its atoms are heavy, so these shares needn't show which atom is held most loosely.", "At 600 K its phonons are strongly damped. Heat then also shifts their frequencies, which is left out, and can change the value by a third or more. The widths and the four-phonon share may be too high, and the conductivity too low, since the crystal has stiff bonds, with phonons up to 1989 cm⁻¹, and where such bonds swing, as in a molecular ion, this method can overstate four-phonon scattering.", "A separate calculation of its harmonic spectrum, by frozen waves, found no imaginary mode at its own wavevectors.", "The remaining notes are on the crystal's structure and ground state.", "Its volume ends 10% smaller than in the measured structure from which it began. The calculation leaves out thermal and zero-point expansion.", "Another structure of this formula, a measured one (COD 7150448) in space group P2_1/c, made of separate C₆F₈ molecules, lies 299 meV per atom below the crystal."]}, "run_times": {"this_property": ["Drawing of randomly displaced supercells: 2 s on 4 vCPUs (AMD EPYC).", "r²SCAN+rVV10 single point, 54 runs: from 7 s (84 atoms, 4 k-points) to 74 s (140 atoms, 2×2×2 k-mesh) on 16 vCPUs (Intel Xeon), summing to 14 min.", "r²SCAN DFPT permittivity and Born charges with their ground state (28 atoms, 45 k-points, further k-points of its own for the field's response): 15 s on 16 vCPUs (Intel Xeon).", "phono3py and FourPhonon, phonon Boltzmann transport with three-phonon scattering and randomly sampled four-phonon processes, after a fit of force constants to given forces (28 atoms, 225 three-phonon q-points): 5.3 min on 16 vCPUs (AMD EPYC).", "Together these used 5.2 vCPU-hours."]}}